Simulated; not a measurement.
{"formula": "CsRb2RuCl6", "space_group": "R-3m", "property": "orbital make-up of the electronic states", "method": {"name": "r²SCAN+rVV10, with Löwdin's projections of the states", "program": "our DFT code", "known_error": "In our tests on 61 crystals, our DFT code and VASP agreed within 0.05 eV on a centre and 1 point on a share nine times in ten, but another choice of orbitals often changes a share by 10 to 60% of itself, and typically moves a centre by 0.1 eV, or by 0.3 for an early metal's d and 0.7 for a metal's p."}, "notes": ["Our DFT code projects the states on free atoms' orbitals, made orthogonal by Löwdin's method, and our own script averages over energy, so counts and shares are approximate.", "The remaining notes are on the crystal's structure and ground state.", "Without a U, the gap in r²SCAN+rVV10 of a compound with moments on an open d shell can be several times too narrow.", "r²SCAN+rVV10 can choose the wrong magnetic order, or give one to a crystal that really has none."], "caution": "The crystal's structure or ground state is in some doubt; see the notes after the results.", "structure": {"cell": {"a": 7.03, "c": 48.883}, "sites": [["Cs", "6c", 0, 0, 0.085], ["Rb", "6c", 0, 0, 0.1887], ["Rb", "6c", 0, 0, 0.3556], ["Ru", "3a", 0, 0, 0], ["Ru", "3b", 0, 0, 0.5], ["Cl", "18h", 0.1578, 0.8422, 0.5285], ["Cl", "18h", 0.1592, 0.8408, 0.9716]], "relaxed_in": "r²SCAN+rVV10", "starting_structure": "a calculated one from the Alexandria database"}, "values": {"filled_shells": null, "shares_of_the_band_edges_percent": null}, "ground_state": {"method": "r²SCAN+rVV10", "program": "our DFT code", "energy_above_hull_meV_per_atom": 63, "magnetic_order": "ferromagnetic", "kind_of_order_is_decided_in_this_method": false}, "notes_on_the_results": {"notes": ["A run for this analysis departs from the ground state's: the bands overlap by at least 0.02 eV where they had a gap of 0.52, though this report still divides filled states from empty ones at the valence-band top. So one of the two isn't converged, or they are in different states. For that reason its figures, which follow, don't count as the crystal's values. Filled states per atom, of the shells that this analysis covers, with their centre, and in brackets their mean energies around the 10% and the 90% mark: Cs 5p, 6.0 electrons at −8.47 eV (−8.53 to −8.10); Rb 4p, 6.0 electrons at −10.69 eV (−10.77 to −10.61); Ru 4d, 6.5 electrons at −2.52 eV (−4.92 to −0.24); Cl 3p, 5.6 electrons at −3.34 eV (−4.88 to −2.10). Energies are from the valence-band top, and states are counted down to −12 eV, or −17 for Cs 5p, Rb 4p and Cl 3p. A shell may have gaps between its marks, and a little weight in a distant band can pull either one far out.", "A run for this analysis departs from the ground state's: the bands overlap by at least 0.02 eV where they had a gap of 0.52, though this report still divides filled states from empty ones at the valence-band top. So one of the two isn't converged, or they are in different states. For that reason its figures, which follow, don't count as the crystal's values. States within 0.3 eV of the valence-band top: 74% Ru 4d, 24% Cl 3p and 3% in other orbitals. The highest filled state itself is 76% Ru 4d, 20% Cl 3p and 4% in other orbitals. States within 0.3 eV of the conduction-band bottom: 76% Ru 4d and 22% Cl 3p. The lowest empty state itself is 77% Ru 4d and 21% Cl 3p. The analysis covers only Ru 4d and Cl 3p, so any other shell, such as the s of Cs, Rb and Ru, counts among the other orbitals, however large its part. The other spin's edge lies 0.35 eV below the top and 1.28 eV above the bottom. The top and the bottom have the same spin.", "The remaining notes are on the crystal's structure and ground state.", "The magnetic order is undecided, since the lowest states are too close to rank with confidence. The spins lie 7.0 Å or more apart and hardly couple, so they would be paramagnetic at all but the lowest temperatures.", "A distortion to a lower symmetry shifts atoms by up to 0.01 Å, which is averaged out in the structure that is given.", "The ground state leaves out spin–orbit coupling, which is strong on Ru, and can change or remove the moments, and with them the order and any gap."]}, "run_times": {"this_property": ["Our DFT code, r²SCAN+rVV10 single point with density of states, 2 runs (20 atoms, 400-point k-mesh for the density of states, spin-polarised): 6.0 min (75 k-points) and 13 min (147 k-points) on 16 vCPUs (Intel Xeon)."]}}